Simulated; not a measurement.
{"formula": "C10H18O2", "space_group": "C2", "property": "relaxed structure and formation energy", "method": {"name": "r²SCAN+rVV10", "program": "dft", "known_error": "On molecular and organic crystals with hydrogen in our tests, none with a Hubbard U, it put 14 formation energies 0.1 eV per atom below their measured enthalpies, and made volumes 5% too small, on average. Its competing phases and elements may have used any of our builds. Put on one zero, their energies agreed within 0.13 meV per atom in nine of ten, but about one magnetic run in fifty ended in another state."}, "notes": ["The hull is built from a list of measured and predicted phases of these elements, in the same method. Most of those were relaxed by a learned potential and then loosely by DFT, which in a few left the potential's cell as it was.", "The formation energy leaves out zero-point energy, which matters with so much hydrogen.", "The cohesive energy is relative to free atoms, and not to free molecules.", "An organic compound can lie far above the hull and still keep, since its bonds change only over high barriers.", "The groups are judged by their atoms' distances, and leave out bonds to metals.", "A label such as C1 counts that element's sites, in the structure's order.", "The formation energy is relative to graphite, H₂ molecules and O₂ molecules.", "Our list of phases has no other structure of this formula, so none was compared.", "In a crystal of molecules, the gap in r²SCAN+rVV10 was typically 35 to 45% narrower than by G₀W₀ in our tests."], "values": {"formation_energy_eV_per_atom": -0.253, "energy_above_hull_meV_per_atom": 111, "cohesive_energy_eV_per_atom": 4.41, "band_gap_eV": 4.98, "gap_is_direct": false, "least_direct_gap_eV": 5.02, "density_g_per_cm3": 1.21, "volume_Å3_per_atom": 7.82, "magnetic_order": "none", "covalent_groups_of_non_metals_per_formula_unit": {"C10H18O2": 1}, "dimensions_of_bonding": 0, "is_polar": true, "nearest_neighbours_Å": {"H–O": 0.99, "C–H": 1.09, "C–C": 1.34}, "neighbours": {"C1 and C5": "3 H at 1.09 to 1.10 Å and 1 C at 1.50 to 1.53 Å", "C2": "1 H at 1.09 Å and 2 C at 1.34 and 1.50 Å (C–C–C 125°)", "C3 and C9": "2 H at 1.09 to 1.10 Å (106 to 108° apart) and 2 C at 1.50 to 1.53 Å (C–C–C 110 to 111°)", "C4 and C6": "1 H at 1.10 Å and 3 C at 1.52 to 1.54 Å", "C7": "3 C (1 at 1.34, 1 at 1.50 and 1 at 1.51 Å)", "C8": "1 H at 1.10 Å, 1 O at 1.43 Å and 2 C at 1.51 and 1.52 Å", "C10": "2 H at 1.09 and 1.10 Å (107° apart), 1 O at 1.43 Å and 1 C at 1.52 Å (O–C–C 110°)", "H1, H2, H3, H4, H5, H6, H7, H8, H9, H10, H11, H12, H13, H14, H16 and H18": "1 C at 1.09 to 1.10 Å", "H15 and H17": "1 O at 0.99 Å, facing 1 O at 1.62 to 1.65 Å (O–H···O 175°)", "O1 and O2": "1 H at 0.99 Å and 1 C at 1.43 Å"}, "lowest_mixture_of_other_formulas": [{"formula": "CH4", "space_group": "I-43m", "share_of_atoms": 0.583, "formation_energy_eV_per_atom": -0.258, "structure_is_from": "the Materials Project"}, {"formula": "C", "share_of_atoms": 0.217}, {"formula": "H2O", "space_group": "R-3", "share_of_atoms": 0.2, "formation_energy_eV_per_atom": -1.067, "structure_is_from": "the Materials Project"}], "energy_above_that_mixture_meV_per_atom": 111}, "structure": {"cell": {"a": 18.263, "b": 5.748, "c": 8.977, "beta": 95.57}, "sites": [["C", "4c", 0.0457, 0, 0.2147], ["C", "4c", 0.0986, 0.5215, 0.612], ["C", "4c", 0.1012, 0.6212, 0.4583], ["C", "4c", 0.1123, 0.8848, 0.4647], ["C", "4c", 0.1145, 0.5312, 0.8904], ["C", "4c", 0.1189, 0.9996, 0.3122], ["C", "4c", 0.1228, 0.6307, 0.7389], ["C", "4c", 0.158, 0.8691, 0.7361], ["C", "4c", 0.1768, 0.9367, 0.5809], ["C", "4c", 0.1793, 0.8937, 0.2277], ["H", "4c", 0.004, 0.095, 0.2698], ["H", "4c", 0.0252, 0.8232, 0.193], ["H", "4c", 0.0515, 0.0833, 0.1073], ["H", "4c", 0.0504, 0.5759, 0.3891], ["H", "4c", 0.0629, 0.9594, 0.5075], ["H", "4c", 0.0736, 0.3503, 0.6195], ["H", "4c", 0.0835, 0.3686, 0.8826], ["H", "4c", 0.0857, 0.6545, 0.9574], ["H", "4c", 0.119, 0.9964, 0.775], ["H", "4c", 0.1347, 0.1815, 0.3344], ["H", "4c", 0.1462, 0.5403, 0.404], ["H", "4c", 0.1677, 0.4973, 0.9531], ["H", "4c", 0.1655, 0.7164, 0.1914], ["H", "4c", 0.1915, 0.1211, 0.5808], ["H", "4c", 0.2101, 0.9284, 0.9372], ["H", "4c", 0.2255, 0.8371, 0.5566], ["H", "4c", 0.2202, 0.1613, 0.1264], ["H", "4c", 0.2316, 0.886, 0.2986], ["O", "4c", 0.1887, 0.0256, 0.0963], ["O", "4c", 0.2238, 0.883, 0.8367]], "relaxed_in": "r²SCAN+rVV10", "before_relaxation": {"source": "a measured one from the Crystallography Open Database", "space_group": "C2", "cell": {"a": 18.702, "b": 5.904, "c": 9.034, "beta": 95.77}, "sites": [["C", "4c", 0.0493, 0, 0.2123], ["C", "4c", 0.0981, 0.5261, 0.6067], ["C", "4c", 0.1007, 0.626, 0.4538], ["C", "4c", 0.1126, 0.8829, 0.4623], ["C", "4c", 0.1136, 0.526, 0.8836], ["C", "4c", 0.1204, 0.9974, 0.3116], ["C", "4c", 0.1217, 0.6284, 0.7333], ["C", "4c", 0.156, 0.8619, 0.7336], ["C", "4c", 0.1755, 0.9294, 0.58], ["C", "4c", 0.18, 0.8946, 0.2298], ["H", "4c", 0.0116, 0.0768, 0.264], ["H", "4c", 0.0335, 0.8488, 0.185], ["H", "4c", 0.0539, 0.0758, 0.117], ["H", "4c", 0.057, 0.5928, 0.3945], ["H", "4c", 0.0696, 0.9518, 0.4968], ["H", "4c", 0.079, 0.3718, 0.6097], ["H", "4c", 0.0873, 0.3818, 0.871], ["H", "4c", 0.0882, 0.6258, 0.9447], ["H", "4c", 0.1228, 0.9708, 0.7664], ["H", "4c", 0.1328, 0.1578, 0.3302], ["H", "4c", 0.1392, 0.5588, 0.4068], ["H", "4c", 0.1619, 0.4938, 0.939], ["H", "4c", 0.1673, 0.7408, 0.1982], ["H", "4c", 0.1865, 0.0908, 0.5824], ["H", "4c", 0.2107, 0.9178, 0.911], ["H", "4c", 0.2173, 0.8358, 0.5617], ["H", "4c", 0.2205, 0.1388, 0.1232], ["H", "4c", 0.2257, 0.8898, 0.2886], ["O", "4c", 0.1902, 0.0225, 0.0988], ["O", "4c", 0.2205, 0.8724, 0.8344]]}}, "measured": ["Measured at 163 K: a = 18.702 Å, b = 5.904 Å, c = 9.034 Å and β = 95.77° (Journal of Organic Chemistry, 2009; COD 4024730). The relaxed volume is 5.5% smaller. In the measured cell, the relaxed fractional coordinates put every atom but H within 0.08 Å of its measured place, and every H within 0.25 Å. A measured place of H is often rough, above all where it was found with X-rays, which hardly see H and put it too near the atom that it is bonded to."], "notes_on_the_results": {"notes": ["DFT reaches this structure both by itself and after a learned potential has taken the relaxation's first steps. No distortion of lower symmetry was looked for, except any that an order of spins or orbitals brings, so the crystal may be unstable against one.", "Its volume ends 5% smaller than in the measured structure from which it began. The calculation leaves out thermal and zero-point expansion.", "The strongest bonds, judged by their lengths, form separate C₁₀H₁₈O₂ groups, and the shortest contact between those is H–O at 1.62 Å. Between atoms other than H it is O–O at 2.61 Å.", "No moments survive from a start with parallel spins.", "The band gap is indirect, from a point near k = (0.75, 0.42, −0.42) to the zone-boundary point k = (0, 0, 0.5). The least direct gap lies at the zone-boundary point k = (0.5, 0.5, −0.5). Here k is in the reciprocal axes of the conventional cell."]}, "run_times": {"relaxation_and_ground_state": ["The learned potential PET-MAD, first guess at the structure, which DFT may not use (60 atoms): 24 s on 4 vCPUs (Intel Xeon).", "r²SCAN+rVV10 single point, 2 runs (60 atoms, 24 k-points, spin-polarised): 23 to 29 s each on 16 vCPUs (Intel Xeon).", "r²SCAN+rVV10 relaxation, 3 runs (60 atoms): from 34 s (15 k-points, 10 steps) to 45 s (24 k-points, 13 steps) on 16 vCPUs (Intel Xeon), summing to 2.0 min.", "r²SCAN+rVV10 single point with band energies, 2 runs (60 atoms, 24 k-points): 19 s (bands at 27 k-points) and 37 s (bands at 44 k-points) on 16 vCPUs (Intel Xeon).", "Together these used 62 vCPU-minutes."]}}